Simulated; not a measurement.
{"formula": "Sc3BS6", "space_group": "Cmc2_1", "property": "spontaneous polarisation and its reversal", "method": {"name": "r²SCAN, by the Berry phase along a path from a relaxed non-polar structure, at 0 K", "program": "The DFT code, with our own scripts for that structure, the path, the branch and the barrier", "known_error": "No measurement tests this route's polarisation, but those of 22 ferroelectric phases were typically 28% from the measured ones in our tests."}, "notes": ["The polarisation by this route is the change from the reference, a non-polar structure halfway to the reversed crystal, on the one branch that the Berry phase follows over 7 points of a path from there to the crystal, which are interpolated and not relaxed. It is the charge that this route carries, and one that moves other atoms, or turns whole molecules, can give another size or the opposite sign.", "The reference was relaxed with its symmetry held, and is given with its own axes, origin and order of sites.", "The ideal field comes from the path's steepest slope of the energy against the polarisation, with the whole crystal turning over at once. Real crystals switch at far lower fields, by moving the walls between domains, if they don't break down first.", "Of six far references that were found, DFT was given only the two that a learned potential, PET-OMat, chose after relaxing each itself. No value here is the potential's.", "References were sought only in the crystal's primitive cell. An antipolar order that needs a larger cell wasn't tried, and could lie far lower, even below the crystal.", "The remaining notes are on the crystal's structure and ground state.", "The gap in r²SCAN is typically 20 to 30% too narrow, by our tests."], "caution": "Some of these results are doubtful; see the notes after them.", "values": {"spontaneous_polarisation_μC_per_cm2": null, "switching_barrier_upper_bound_meV_per_atom": 251, "polar_well_depth_upper_bound_meV_per_atom": 189, "ideal_switching_field_upper_bound_MV_per_cm": 529, "polarisation_by_this_route_μC_per_cm2": 15.5, "its_components_along_the_axes_μC_per_cm2": {"c": -15.5}, "quanta_between_branches_μC_per_cm2": {"c": 25.6}, "shifts_along_the_polarisation_Å": {"Sc1": 0.27, "Sc2": 0.43, "B": -0.6, "S1": -0.26, "S2": -0.57, "S3": 0.06, "S4": 0.36}, "reference_band_gap_eV": 1.64, "reference_energy_above_the_crystal_meV_per_atom": 189, "reference_structure": {"space_group": "C2/c", "cell": {"a": 10.398, "b": 13.511, "c": 6.385, "beta": 107.91}, "sites": [["Sc", "4e", 0, 0.5704, 0.25], ["Sc", "8f", 0.1468, 0.0823, 0.4938], ["B", "4c", 0.25, 0.25, 0], ["S", "4e", 0, 0.199, 0.25], ["S", "4e", 0, 0.9524, 0.25], ["S", "8f", 0.1664, 0.2729, 0.7331], ["S", "8f", 0.1662, 0.4682, 0.1285]]}}, "structure": {"cell": {"a": 10.067, "b": 12.442, "c": 5.943}, "sites": [["Sc", "4a", 0, 0.0966, 0], ["Sc", "8b", 0.1825, 0.4002, 0.1074], ["B", "4a", 0, 0.301, 0.6528], ["S", "4a", 0, 0.2912, 0.3291], ["S", "4a", 0, 0.4466, 0.7772], ["S", "8b", 0.1532, 0.237, 0.8007], ["S", "8b", 0.1637, 0.0353, 0.3029]], "relaxed_in": "r²SCAN", "starting_structure": "a calculated one from the Alexandria database"}, "ground_state": {"method": "r²SCAN", "program": "dft", "energy_above_hull_meV_per_atom": 94, "magnetic_order": "none"}, "notes_on_the_results": {"notes": ["The polarisation is given as this route's and not as the crystal's, since the route breaks covalent bonds of B and S, and so doesn't show that a field could reverse the crystal.", "The shifts of the crystal's sites run from the reference to the crystal, and are measured from the mean of the S atoms. The largest shift in any direction is 1.22 Å, of Sc.", "The path has a hump, 53% of the way from the crystal to the reference. It may be far smaller or absent on a better path, and another route could be easier. Without the hump, the barrier would be the reference's own height.", "The path has a gap at every point that was calculated.", "The search went on to far references, which take a large shear, or a shift of over 1.2 Å for some atom or 0.56 Å as a root mean square. Their paths' values are printed only for comparison, since a real crystal may well not switch by so long a route.", "A far one, in space group C2/c, lies 293 meV per atom above the crystal. Its unrelaxed path's barrier is 293 meV per atom, and it carries 22.9 μC/cm².", "A far one, in space group P2_1/m, lies 329 meV per atom above the crystal. It gives no polarisation, since it has no gap, or one under 0.15 eV, in r²SCAN (whose gaps are usually too narrow)."]}, "run_times": {"this_property": ["r²SCAN relaxation, 6 runs (20 atoms): from 7 s (24 k-points, 2 steps) to 16 s (30 k-points, 11 steps) on 16 vCPUs (AMD EPYC), summing to 72 s.", "r²SCAN single point, 3 runs (20 atoms): from 8 s (96 k-points) to 20 s (200 k-points) on 16 vCPUs (AMD EPYC), summing to 41 s.", "r²SCAN single point with band energies, 4 runs (20 atoms): from 7 s (24 k-points, bands at 24 k-points) to 16 s (75 k-points, bands at 117 k-points) on 16 vCPUs (AMD EPYC), summing to 40 s.", "r²SCAN single point with Berry-phase polarisation, 16 runs (20 atoms): from 10 s (96 k-points) to 18 s (150 k-points) on 16 vCPUs, summing to 3.7 min.", "r²SCAN single point with Berry-phase polarisation (20 atoms, 96 k-points): 45 s on 4 vCPUs (Intel Xeon).", "The learned potential PET-OMat, screening of polarisation-switching paths (20 atoms, 6 paths): 40 s on 4 vCPUs (AMD EPYC).", "Together these used 1.8 vCPU-hours."]}}